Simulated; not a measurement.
{"formula": "C3H7N3O5", "space_group": "C2/c", "property": "effective masses", "method": {"name": "r²SCAN+rVV10 without spin–orbit coupling or phonons, as the bare bands' conductivity masses, averaged over each edge's carriers at 300 K", "program": "The DFT code and BoltzTraP2 26.3.1"}, "notes": ["A carrier's mass is the harmonic mean over directions.", "The distance to the next band is the least at one k-point, among the states within 0.1 eV of the edge.", "Coordinates of k are in the reciprocal axes of the conventional cell.", "The remaining notes are on the crystal's structure and ground state.", "In a crystal of molecules, the gap in r²SCAN+rVV10 was typically 35 to 45% narrower than by G₀W₀ in our tests."], "caution": "Some of these results are doubtful; see the notes after them.", "values": {"electron_mass_mₑ": 4.5, "electron_masses_by_direction_mₑ": {"along b": 2.0, "at 8° from c": 7.5, "at 8° from the normal to the bc plane": 31}, "electron_density_of_states_mass_mₑ": 10, "effective_density_of_conduction_states_at_300_K_per_cm3": 8.1e+20, "conduction_bottom_at": "near k = (0.04, 0.5, −0.2)", "distance_to_the_next_conduction_band_eV": 0.0, "hole_mass_mₑ": 6.3, "hole_masses_by_direction_mₑ": {"along b": 3.2, "along c": 7.9, "normal to the bc plane": 30}, "hole_density_of_states_mass_mₑ": 9.1, "effective_density_of_valence_states_at_300_K_per_cm3": 6.9e+20, "valence_top_at": "near k = (0.01, 0.49, 0.02)", "distance_to_the_next_valence_band_eV": 0.0}, "structure": {"cell": {"a": 11.787, "b": 6.654, "c": 8.442, "beta": 113.87}, "sites": [["C", "4e", 0, -0.0005, 0.25], ["C", "8f", 0.0753, 0.3121, 0.3993], ["H", "4e", 0, 0.5609, 0.25], ["H", "8f", 0.1298, 0.0226, 0.4978], ["H", "8f", 0.1895, 0.3074, 0.0858], ["H", "8f", 0.2342, 0.3239, 0.7495], ["O", "4e", 0, 0.8158, 0.25], ["O", "8f", 0.141, 0.4061, 0.5295], ["O", "8f", 0.1977, 0.1743, 0.1363], ["N", "4e", 0, 0.4069, 0.25], ["N", "8f", 0.0726, 0.1075, 0.3928]], "relaxed_in": "r²SCAN+rVV10", "starting_structure": "a measured one from the Crystallography Open Database"}, "ground_state": {"method": "r²SCAN+rVV10", "program": "dft", "energy_above_hull_meV_per_atom": 24, "magnetic_order": "none"}, "notes_on_the_results": {"notes": ["The remaining notes are on the crystal's structure and ground state.", "Its volume ends 5% smaller than in the measured structure from which it began. The calculation leaves out thermal and zero-point expansion."], "on_the_method": {"known_error": "We have no test on crystals of molecules or on bands as narrow as its electrons' and holes', whose masses depend strongly on the functional, and whose real carriers often hop as small polarons."}}, "run_times": {"this_property": ["r²SCAN+rVV10 single point with band energies, 6 runs (36 atoms, 30 k-points): from 7 s (bands at 2 k-points) to 56 s (bands at 320 k-points) on 16 vCPUs, summing to 2.5 min.", "BoltzTraP2, band interpolation and Boltzmann transport (36 atoms, 10 bands, 558 irreducible k-points): 11 s on 4 vCPUs (AMD EPYC).", "Together these used 41 vCPU-minutes."]}}